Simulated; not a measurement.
{"formula": "SrIr2SnSb", "space_group": "P4/nmm", "property": "optical response and colour of a metal", "method": {"name": "r²SCAN", "program": "dft", "known_error": "In our tests on 21 metals, its reflectance near 633 nm missed the measured one by 4 percentage points in the median, but by 19 to 28 in copper, TiN and AuAl₂, and in an earlier test by 38 in VN."}, "notes": ["The spectrum is that of independent particles, without local fields or spin–orbit coupling. The free electrons' damping isn't calculated, but taken as 0.1 eV. The transitions between bands are smeared by 0.1 eV, and their lifetimes, which would smooth peaks and dips, are left out.", "A reflectance is a flat surface's at normal incidence, and the colour is that of its mirror reflection in daylight. They and ε are means over polarisations. The film is free-standing and has that mean ε, and the sunlight is AM1.5G. The sphere is far smaller than the wavelength, and a value for a range is a mean over photon energy.", "The lowest plasmon is taken as the first energy at which ε₁ rises through zero with an ε₂ under 2, or under 5 if that zero is sharp. The strongest peak of energy loss can lie far higher. Over 8 eV ε₁ often grazes zero, so the plasmon can be many eV wide, and another zero could have counted. Its energy hasn't been tested against measurement."], "values": {"unscreened_plasma_energy_of_free_electrons_eV": 3.55, "least_unscreened_plasma_energy_over_polarisations_eV": 2.3, "polarisation_of_plasmon_and_onset": "across c", "lowest_plasmon_eV": 15.04, "interband_onset_eV": null, "reflectance_percent": {"450 nm": 41, "550 nm": 48, "633 nm": 51, "650 nm": 53}, "permittivity_at_633_nm": {"ε1": -1.3, "ε2": 12}, "interband_ε2": {"0.5 eV": 71, "0.75 eV": 47, "1 eV": 31, "1.25 eV": 24, "1.5 eV": 18, "2 eV": 12, "3 eV": 7.5, "5 eV": 6.4}, "plasmonic_quality_−ε1/ε2_at_633_nm": 0.12, "colour_CIELAB": {"L*": 75, "a*": -2, "b*": 7, "C*": 7}, "sunlight_absorbed_by_an_opaque_piece_percent": 43, "daylight_through_a_10_nm_film_percent": 35, "width_of_hyperbolic_range_eV": 0.0, "absorption_of_a_small_sphere_in_water_um2_per_um3": {"400 to 700 nm": 24, "700 to 1350 nm": 6.3}, "mean_interband_ε2_from_800_to_2500_nm": 36}, "structure": {"origin_choice": 2, "cell": {"a": 4.441, "c": 11.115}, "sites": [["Sr", "2c", 0.25, 0.25, 0.2495], ["Ir", "2a", 0.75, 0.25, 0], ["Ir", "2c", 0.25, 0.25, 0.6343], ["Sn", "2b", 0.75, 0.25, 0.5], ["Sb", "2c", 0.25, 0.25, 0.8684]], "relaxed_in": "r²SCAN", "starting_structure": "a calculated one from the Open Quantum Materials Database"}, "ground_state": {"method": "r²SCAN", "program": "dft", "energy_above_hull_meV_per_atom": 17, "magnetic_order": "none"}, "notes_on_the_results": {"notes": ["The free electrons' plasma energy is 3.55 eV (4.0 across c and 2.3 along c). The plasmon is given for light polarised across c, where the crystal conducts best. That polarisation's ε₁ first rises through zero at 1.86 eV, but with an ε₂ of 14 that is too damped to count as a plasmon. The lowest zero that is sharp, or has little loss, is the plasmon at 15.04 eV.", "Up to 8 eV, the mean ε₂ of the transitions between bands has a local peak of 7.5 at 6.0 eV. For light polarised across c, the ε₂ of the transitions between bands is already over 1 at 0.3 eV, the lowest energy that is looked at, so no onset is given. A clear window, in which it stays under 1 just above the plasmon, is looked for only where the plasmon lies under 5 eV.", "At 633 nm, by axis, ε is 1.0 + 14i across c and −6.0 + 7.2i along c. Depending on the polarisation, it reflects 46% across c and 60% along c, a contrast of 14 points.", "The absorption of a small sphere of it in water has no strong, clear peak between 0.5 and 5 eV. The sphere's plasmon needs ε₁ near −3.5 and a small ε₂.", "From 1.87 eV to 2.31 eV, ε₁ is negative for one polarisation and positive for another, and that is the widest of several such stretches. But to count as hyperbolic it has to be larger in size than ε₂ in both, and no such range is 0.05 eV wide. Within that stretch it comes nearest at 2.00 eV, where ε is 1.2 + 14i across c and −4.8 + 7.4i along c."]}, "run_times": {"this_property": ["r²SCAN single point with independent-particle optics (10 atoms, 294 k-points, 147-point k-mesh for the optics, 169 bands, k·p interpolation between the k-points): 1.7 min on 4 vCPUs (AMD EPYC)."]}}